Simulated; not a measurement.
{"formula": "Ba2SmInTe5", "space_group": "Cmc2_1", "property": "relaxed structure and ground state", "method": {"name": "r²SCAN", "program": "VASP 6.6.1", "in_general": "The crystal is relaxed with density functional theory in VASP, a plane-wave PAW code, using r²SCAN, a meta-GGA functional, with spin. DFT starts from a learned potential's guess (PET-MAD or PET-OMat) where that lies near the starting structure, and from the starting structure too where the guess goes far. A few collinear magnetic orders are tried wherever a moment survives, and the relaxation keeps the starting symmetry unless such an order lowers it. All this is at 0 K, for perfectly ordered crystals, without zero-point energy, spin–orbit coupling, a Hubbard U or long-range dispersion forces. VASP gives the energies, forces and stresses, and our own optimiser moves the atoms and the cell, with the stress corrected for the finite cutoff.", "caveats": ["Sm's empty 4f level may really lie below the conduction band, and narrow the gap.", "Holding 4f in the core leaves false steps in formation energy. Beyond La's own error against measurement, our sesquioxides in plain r²SCAN are bound too weakly by 0.4 eV for each Pr, 0.2 for Nd and 0.1 for Sm, Gd or Lu, and too strongly by 0.1 for Tb to Er and 0.25 for Tm.", "The steps are smaller in halides and alloys. The energy above competing phases mostly cancels these steps. A frozen 4f shell overstates the lanthanides' contraction. In our r²SCAN tests against measured cells, insulators' volumes were typically 2% too large with Pr or Nd and 1 to 2% too small with Dy to Tm, against 0.5% too large with Y, La or Lu.", "Spin–orbit coupling, which is left out, may narrow this gap. In our tests on 257 tellurides, pooled over methods from PBE and r²SCAN to hybrids and G₀W₀, it took 0.2 eV off the gap in the median, and up to 0.6.", "Our PAW files hold the 4f electrons of Sm in the core, as those of a trivalent ion, so its 4f moments and levels are left out unless a method treats that shell by name."]}, "notes": ["Sm is calculated as trivalent, with its 4f electrons held in the core, so their moment and levels are left out."], "structure": {"cell": {"a": 4.596, "b": 20.573, "c": 14.333}, "sites": [["Ba", "4a", 0, 0.1188, 0], ["Ba", "4a", 0, 0.1289, 0.3647], ["Sm", "4a", 0, 0.209, 0.6628], ["In", "4a", 0, 0.4427, 0.2478], ["Te", "4a", 0, 0.0482, 0.6321], ["Te", "4a", 0, 0.2921, 0.0168], ["Te", "4a", 0, 0.311, 0.3179], ["Te", "4a", 0, 0.3565, 0.68], ["Te", "4a", 0, 0.4965, 0.918]], "relaxed_in": "r²SCAN", "starting_structure": "a measured one from the Crystallography Open Database", "before_relaxation": {"space_group": "Cmc2_1", "cell": {"a": 4.535, "b": 20.151, "c": 14.086}, "sites": [["Ba", "4a", 0, 0.1184, 0], ["Ba", "4a", 0, 0.1293, 0.3657], ["Sm", "4a", 0, 0.2089, 0.6646], ["In", "4a", 0, 0.444, 0.2475], ["Te", "4a", 0, 0.0476, 0.631], ["Te", "4a", 0, 0.2924, 0.0178], ["Te", "4a", 0, 0.3107, 0.3205], ["Te", "4a", 0, 0.3584, 0.6809], ["Te", "4a", 0, 0.496, 0.9199]]}}, "values": {"volume_Å3_per_atom": 37.64, "density_g_per_cm3": 5.77, "band_gap_eV": 1.04, "least_direct_gap_eV": 1.04, "magnetic_order_without_4f_moments": "none"}, "measured": ["Measured at 153 K: a = 4.535 Å, b = 20.151 Å and c = 14.086 Å (Yin et al., Inorganic Chemistry, 2012; COD 4330902). The relaxed volume is 5.3% larger. In the measured cell, the relaxed fractional coordinates put every atom within 0.04 Å of its measured place."], "notes_on_the_results": {"notes": ["Relaxed Ba₂SmInTe₅: space group Cmc2_1, 18 atoms in the primitive cell, 37.64 Å³ per atom, 5.77 g/cm³", "Neighbours: Ba1 and Ba2 have 8 Te at 3.49 to 4.18 Å [more Te from 4.94 Å]. Sm has 6 Te at 3.05 to 3.34 Å [SmTe₆ octahedron, angles 85 to 95°]. In has 4 Te (1 at 2.74, 2 at 2.84 and 1 at 2.89 Å) [InTe₄, with angles of 97, 105, 108 and 119°]. Te1 has 2 In at 2.84 Å (108° apart), 1 Sm at 3.34 Å and 2 Ba at 3.92 and 4.18 Å. Te2 has 2 Sm at 3.11 Å (95° apart) and 3 Ba (2 at 3.56 and 1 at 3.58 Å). Te3 has 1 In at 2.89 Å, 2 Sm at 3.22 Å and 3 Ba (2 at 3.77 and 1 at 3.81 Å). Te4 has 1 Sm at 3.05 Å and 4 Ba (2 at 3.49 and 2 at 3.52 Å). Te5 has 1 In at 2.74 Å and 4 Ba (2 at 3.54 and 2 at 3.60 Å).", "Formation energy: −1.581 eV per atom, from bcc Ba (space group Im-3m), rhombohedral Sm (space group R-3m), tetragonal In (space group I4/mmm) and trigonal Te (space group P3_121).", "Holding 4f in the core leaves false steps in formation energy. Beyond La's own error against measurement, our sesquioxides in plain r²SCAN are bound too weakly by 0.4 eV for each Pr, 0.2 for Nd and 0.1 for Sm, Gd or Lu, and too strongly by 0.1 for Tb to Er and 0.25 for Tm. The steps are smaller in halides and alloys. The energy above competing phases mostly cancels these steps. A frozen 4f shell overstates the lanthanides' contraction. In our r²SCAN tests against measured cells, insulators' volumes were typically 2% too large with Pr or Nd and 1 to 2% too small with Dy to Tm, against 0.5% too large with Y, La or Lu. Sm's empty 4f level may really lie below the conduction band, and narrow the gap.", "Magnetism: no moments survive from a start with parallel spins. Sm's 4f moment is left out, since its 4f electrons are held in the core.", "Band gap (r²SCAN): 1.04 eV, direct, at Γ. Spin–orbit coupling, which is left out, may narrow this gap. In our tests on 257 tellurides, pooled over methods from PBE and r²SCAN to hybrids and G₀W₀, it took 0.2 eV off the gap in the median, and up to 0.6."]}, "run_times": {"this_calculation": ["The learned potential PET-OMat, first guess at the structure, which DFT may not use (18 atoms): 9 s on 4 vCPUs (AMD EPYC).", "VASP, r²SCAN single point (18 atoms, 10 k-points, spin-polarised, light settings): 6.6 min on 4 vCPUs (AMD EPYC).", "The learned potential PET-OMat, finite-difference Hessian to precondition DFT's relaxation, 2 runs (18 atoms): 10 to 11 s each on 4 vCPUs (AMD EPYC).", "VASP, r²SCAN relaxation, 2 runs (18 atoms): 9.1 min (10 k-points, 4 steps) and 12 min (40 k-points, 3 steps) on 16 vCPUs (AMD EPYC).", "VASP, r²SCAN single point with band energies (18 atoms, 20 k-points, bands at 30 k-points): 9.0 min on 16 vCPUs (AMD EPYC).", "Together these used 8.6 vCPU-hours."]}}